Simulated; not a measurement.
{"formula": "FeS", "space_group": "P-62c", "property": "magnetic ground state among collinear orders", "method": {"name": "r²SCAN", "program": "dft", "known_error": "On insulators without a U in our tests, it told rightly whether a magnet has a net moment or is an antiferromagnet in 124 of 135, missed measured ordered moments by 0.4 μB on average, and gave an order to 9 of 22 that really have none. Its competing phases and elements may have used any of our builds. Put on one zero, their energies agreed within 0.13 meV per atom in nine of ten, but about one magnetic run in fifty ended in another state."}, "notes": ["The moments are spins alone, and a site's is that within a sphere whose radius is about 0.4 of its atom's shortest bond.", "A label such as S2 counts that element's sites, in the structure's order.", "A real form can lie above another if it is made at high pressure or temperature. DFT can also misrank two forms, as r²SCAN puts rutile above anatase, and hcp Co above bcc.", "r²SCAN's large moments can open a gap in a chalcogenide or pnictide of Fe, Co or Ni that is really a metal, as FeSe is, though a real gap may also be over twice as wide."], "caution": "Some of these results are doubtful; see the notes after them.", "values": {"magnetic_order": "antiferromagnetic", "kind_of_order_is_decided_in_this_method": true, "net_moment_μB_per_formula_unit": 0.0, "site_moments_μB": {"Fe": [3.18, -3.18], "S2": [0.04, -0.04]}, "list_of_orders": [{"order": "the ground state's order (spins opposed in none of the Fe–Fe pairs at 2.72 Å, all at 2.98 Å, all at 3.03 Å, all at 4.52 Å, all at 4.84 Å and all at 4.94 Å)", "energy_meV_per_magnetic_atom": -318}, {"order": "spins opposed in none of the Fe–Fe pairs at 2.72 Å, none at 2.98 Å, all at 3.03 Å, none at 4.52 Å, all at 4.84 Å and all at 4.94 Å", "energy_meV_per_magnetic_atom": -224}, {"order": "spins opposed in none of the Fe–Fe pairs at 2.72 Å, all at 2.98 Å, none at 3.03 Å, all at 4.52 Å, none at 4.84 Å and none at 4.94 Å", "energy_meV_per_magnetic_atom": -164}, {"order": "spins opposed in 2/3 of the Fe–Fe pairs at 2.72 Å, 2/3 at 2.98 Å, all at 3.03 Å, 2/3 at 4.52 Å, 1/3 at 4.84 Å and all at 4.94 Å", "energy_meV_per_magnetic_atom": -31}, {"order": "parallel spins", "energy_meV_per_magnetic_atom": 0}]}, "structure": {"cell": {"a": 5.944, "c": 11.819}, "sites": [["Fe", "12i", 0.0733, 0.3978, 0.1219], ["S", "2a", 0, 0, 0], ["S", "4f", "1/3", "2/3", 0.5251], ["S", "6h", 0.3346, 0.3347, 0.25]], "relaxed_in": "r²SCAN", "starting_structure": "a measured one from the Crystallography Open Database"}, "measured": ["The measured magnetic order is antiferromagnetic, with planes of opposite spin alternating along c (quoted by Ricci and Bousquet, arXiv:1511.01327, 2015).", "A real order can be non-collinear, or repeat over a longer distance than any of the few arrangements that are calculated."], "ground_state": {"method": "r²SCAN", "program": "dft", "energy_above_hull_meV_per_atom": 41}, "notes_on_the_results": {"notes": ["By their coarse meshes of k-points, the list's energies can be several meV off.", "The crystal lies 41 meV per atom above another structure of this formula, a measured one (COD 4124261) in space group P4/nmm.", "Spins are parallel out to 2.72 Å, and opposed in all of the Fe–Fe pairs at 2.98 Å and in all at 3.03 Å. The spins form alternating (001) layers, 3.0 Å apart. The pairs that S bridges at over 140° are Fe–S–Fe at 4.94 Å (142°) and 5.01 Å (147°), all opposed.", "This is the lowest state found from 38 collinear starts. The list's distances and energies, per Fe, are from rougher runs with fewer k-points, on one structure close to the final one. With the two compared states relaxed and with the full k-points, this state lies 288 meV per Fe below parallel spins. The list leaves out further states, from −0.7 up. In the list, the states at −31 and 0 are metals.", "Parallel spins stay a metal, where this order has a gap. They may have missed a filling of the orbitals that would give them one too, so the difference between the two may not be a coupling of the spins."]}}